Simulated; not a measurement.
{"formula": "LaLuO3", "space_group": "R-3c", "property": "elastic stiffness", "method": {"name": "r²SCAN, from the stresses under small strains with the atoms relaxed, at 0 K", "program": "dft", "known_error": "In our tests of r²SCAN on semiconductors and insulators without moments, the bulk modulus was typically 6% from the measured one (167 crystals), and the shear modulus 4%, mostly too high (57)."}, "notes": ["The remaining notes are on the crystal's structure and ground state.", "The gap in r²SCAN is typically 20 to 30% too narrow, by our tests."], "caution": "Some of these results are doubtful; see the notes after them.", "values": {"bulk_modulus_GPa": null, "shear_modulus_GPa": null, "young_modulus_GPa": null, "poisson_ratio": null, "elastically_stable": null, "elastic_constants_GPa": null, "density_g_per_cm3": 8.15}, "structure": {"cell": {"a": 5.962, "c": 14.367}, "sites": [["La", "6a", 0, 0, 0.25], ["Lu", "6b", 0, 0, 0], ["O", "18e", 0.3905, 0, 0.25]], "relaxed_in": "r²SCAN", "starting_structure": "a calculated one from the Open Quantum Materials Database"}, "ground_state": {"method": "r²SCAN", "program": "dft", "energy_above_hull_meV_per_atom": 45, "magnetic_order": "none"}, "notes_on_the_results": {"notes": ["A strain of about 1% moves atoms by up to 0.47 Å, and that cell ends about 9 meV per atom below the relaxed crystal. So the crystal is unstable, or only a small barrier keeps it from a lower structure, and there are no reliable elastic constants. Atoms of the site O move furthest, one of them roughly along [21−1], under the strain ε₃ = +1%, ε₄ = +0.7%, ε₅ = −1.3% (x along a and y in the plane of a and b).", "A linear fit to the stresses all the same gives, in GPa, C₁₁ = 143, C₁₂ = 141, C₁₃ = 158, C₃₃ = 138, C₄₄ = 96.4, C₁₄ = −43.6 (atoms relaxed under strains of about 1%, x along a and y in the plane of a and b). By those the crystal would be mechanically unstable. These numbers may be far off, and don't count as results.", "That fit includes the lower structure's stress, so its numbers aren't this crystal's.", "The remaining notes are on the crystal's structure and ground state.", "The crystal lies 45 meV per atom above another structure of this formula, one from the Materials Project in space group Pnma."]}, "run_times": {"this_property": ["r²SCAN relaxation in a fixed cell for the elastic constants, 4 runs (10 atoms, 5×5×5 k-mesh): from 11 s (6 steps) to 18 s (9 steps) on 16 vCPUs (AMD EPYC), summing to 64 s."]}}